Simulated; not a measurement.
{"formula": "Cs4AmO5", "space_group": "I4", "property": "magnetic ground state among collinear orders", "method": {"name": "r²SCAN", "program": "dft", "known_error": "On compounds of Ce, Yb and the actinides in our tests, it told rightly whether a magnet has a net moment or is an antiferromagnet in 29 of 41, and gave moments to 30 of 43 that have no magnetic order."}, "notes": ["The moments are spins alone, and a site's is that within a sphere whose radius is about 0.4 of its atom's shortest bond.", "A label such as O2 counts that element's sites, in the structure's order.", "The values with spin–orbit coupling rest on a further run, with no atom moved and the spins started along c. All the others leave it out.", "Nearly all the compounds of Am from which the hull is built are copies of like elements' compounds, so a missing competing phase is likelier than usual.", "A partly filled 5f shell has several states in r²SCAN, and a calculation can end in one that is up to 0.1 eV per atom above the lowest, with another gap and another ranking of the magnetic orders. In our tests against measurement, r²SCAN bound trivalent americium too weakly, by about 0.8 eV for each Am atom, and tetravalent by 0.4. So it can make americium divalent where it really isn't.", "The moments on americium are the spins alone, without the orbital moment, which opposes the spin and is usually as large or larger. The real moments on americium, and their order, may be quite different, or they may vanish.", "r²SCAN puts the filled 5f levels of americium too high and the empty ones too low, so the real gap may be much wider than r²SCAN's, as it was by 1.5 to 2 eV in our tests of three dioxides."], "caution": "Some of these results are doubtful; see the notes after them.", "structure": {"cell": {"a": 9.079, "c": 5.782}, "sites": [["Cs", "8c", 0.095, 0.2978, 0], ["Am", "2a", 0, 0, 0.4794], ["O", "2a", 0, 0, 0.1107], ["O", "8c", 0.0735, 0.2061, 0.4956]], "relaxed_in": "r²SCAN", "starting_structure": "a guess, made by putting other elements into another crystal's structure, with its cell estimated from like compounds, by learned potentials and a fit to DFT's volumes"}, "values": {"magnetic_order": "antiferromagnetic", "kind_of_order_is_decided_in_this_method": true, "net_moment_μB_per_formula_unit": 0.0, "site_moments_μB": {"Am": [3.09, -3.09], "O2": [0.15, -0.15]}, "with_spin_orbit": {"sizes_of_spin_moments_μB": {"Am": 2.76}}, "without_it_on_the_same_k_points": {"sizes_of_spin_moments_μB": {"Am": 3.09}}, "list_of_orders": [{"order": "the ground state's order (spins opposed in all of the Am–Am pairs at 5.78 Å and half at 7.04 Å)", "energy_meV_per_magnetic_atom": -2.0}, {"order": "parallel spins", "energy_meV_per_magnetic_atom": 0}, {"order": "spins opposed in none of the Am–Am pairs at 5.78 Å and all at 7.04 Å", "energy_meV_per_magnetic_atom": 0.3}, {"order": "spins opposed in none of the Am–Am pairs at 5.78 Å and half at 7.04 Å", "energy_meV_per_magnetic_atom": 0.4}]}, "ground_state": {"method": "r²SCAN", "program": "dft", "energy_above_hull_meV_per_atom": 30}, "notes_on_the_results": {"notes": ["By their coarse meshes of k-points, the list's energies can be several meV off.", "The crystal lies 30 meV per atom above another structure of this formula, one built by analogy with a form of K₄UO₅, in space group P-1.", "Spins are opposed in all of the Am–Am pairs at 5.78 Å and in half at 7.04 Å. The spins form alternating (101) layers, 4.9 Å apart.", "This is the lowest state found from four collinear starts. The list's distances and energies, per Am, are from rougher runs with fewer k-points, on the structure relaxed from parallel spins. With the full k-points, and relaxed only where that promised a gain, this state lies 2.0 meV per Am below parallel spins. Relaxing this order promised next to no gain, so its structure is the one to which the parallel start relaxed."]}}